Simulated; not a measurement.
{"formula": "Fe2HfF8", "space_group": "I-42m", "property": "Bader charges", "method": {"name": "r²SCAN+U (U = 2.5 eV on Fe), with Bader's analysis of the density", "program": "our DFT code", "known_error": "In our tests on over 100 crystals, our DFT code's and VASP's mean charges of an element differed by 0.01 e in the median, and by about 0.3 e at most, in perchlorates, where our DFT code's match a calculation with all the electrons."}, "notes": ["A Bader charge is not an oxidation state: in a salt it's usually smaller, and in an alloy it also counts how the atoms share the space.", "Our own script averages the atoms' charges, and gives any maximum of the density on a bond between two like atoms of a non-metal or metalloid to those atoms.", "The values leave out spin–orbit coupling.", "The remaining notes are on the crystal's structure and ground state.", "In our tests on five chlorides and bromides, the gap in r²SCAN with a U was up to 1.5 eV too narrow. We have tested no fluoride, whose gap may be several eV too narrow.", "r²SCAN+U can choose the wrong magnetic order, or give one to a crystal that really has none."], "values": {"mean_charges_e": {"Fe": 1.64, "Hf": 2.94, "F": -0.78}, "mean_basin_volumes_Å3": {"Fe": 9.6, "Hf": 9.2, "F": 12.7}}, "structure": {"cell": {"a": 4.954, "c": 10.591}, "sites": [["Fe", "4e", 0, 0, 0.3236], ["Hf", "2a", 0, 0, 0], ["F", "8i", 0.186, 0.186, 0.1694], ["F", "8i", 0.2294, 0.2294, 0.4363]], "relaxed_in": "r²SCAN+U (U = 2.5 eV on Fe)", "starting_structure": "a calculated one from the Open Quantum Materials Database"}, "ground_state": {"method": "r²SCAN+U", "program": "our DFT code", "energy_above_hull_meV_per_atom": 9, "magnetic_order": "antiferromagnetic"}, "notes_on_the_results": {"notes": ["The remaining notes are on the crystal's structure and ground state.", "The crystal's relaxation began in space group I-4 with 11 atoms in the primitive cell, and ended within 0.03 Å of the higher symmetry of space group I-42m."]}, "run_times": {"this_property": ["Our DFT code, r²SCAN+U single point with Bader charges (11 atoms, 288 k-points, spin-polarised): 79 s on 4 vCPUs (Intel Xeon)."]}}